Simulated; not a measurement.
{"material": "amorphous Si₉₄Zr₆ oxynitride with 22% N", "family": "silicate glasses and oxynitrides", "design": {"base": "Si", "second": "Zr", "second_percent": 6, "third": null, "third_percent": 0, "fourth": null, "fourth_percent": 0, "nitrogen": 22}, "nominal_atomic_percent": {"N": 14.15, "O": 50.16, "Si": 33.55, "Zr": 2.14}, "method": "One cell of this glass, which learned potentials quenched from the melt and DFT then relaxed. One cell's values scatter about the glass's. Springs kept the hot anions from pairing. So fast a quench leaves more disorder than a real glass has, and the composition may really crystallise or unmix. VASP then calculated the cells in r²SCAN+rVV10 at one k-point, without spin. A cell counts as relaxed if no force is over 0.15 eV/Å. A learned potential proposes how the ions follow a strain or a field, and directions in which it slides are pinned. That can leave one cell's modulus a fifth too high. The moduli are Voigt's averages, an upper bound. Neighbours are counted within 1.32 times the cation's usual distance to its three nearest anions, and their means are over the cations. The mean bond length averages each kind of bond's median. The formation energy is from the elements' crystals and molecules, whose runs had their own cutoff and k-meshes, with no correction. The electrons' responses are plain r²SCAN's. The spectrum is of independent electrons on a finer mesh, with the empty bands raised by HSE06's shift. Tauc's line is fitted where α is 30,000 to 200,000 per cm, and no gap is given where it ends well below the cells' lowest transitions. The index is at 633 nm, from ε∞ in a finite field, with that spectrum's dispersion.", "check_against_measurements": {"summary": "Against measurements on dense films and bulk glasses of oxides and oxynitrides, this method's mean error, and its root-mean-square error in a change, were: density 1% low and 5% (45 cases); Young's modulus 18% low and 21% (29 cases); index 1% high and 3% (34 cases); dielectric constant κ 3% low and 37% (76 cases); Tauc gap 13% low and 23% (31 cases, and 1 with no value). Over amorphous materials of all sorts, they were 1% high and 2% for 50 bond lengths, and 1% high and 13% for 53 coordination numbers. No formation energy or thermal conductivity was compared.", "properties": {"density": {"bar": "met", "least_change_taken_as_resolved": "12%"}, "Young's modulus": {"bar": "missed, with an error in a change of 21% (23% among films), against a bar of 11% and 64% for predicting no change", "least_change_taken_as_resolved": "26%"}, "refractive index": {"bar": "missed, with an error in a change of 4.1% among films, against a bar of 3.5% and 19% for predicting no change", "least_change_taken_as_resolved": "7%"}, "dielectric constant κ": {"bar": "missed, with an error in a change of 37% (45% among films), against a bar of 15% and 90% for predicting no change", "least_change_taken_as_resolved": "57%"}, "Tauc gap": {"bar": "missed, with an error in a change of 23%, against a bar of 9% and 39% for predicting no change", "least_change_taken_as_resolved": "26%"}, "mean bond length": {"bar": "missed, with an error in a change of 2.7% among films, against a bar of 2% and 22% for predicting no change", "least_change_taken_as_resolved": "4%"}, "mean coordination number": {"bar": "missed, with an error in a change of 13% (15% among films), against a bar of 10% and 69% for predicting no change", "least_change_taken_as_resolved": "17%"}}}, "atoms_in_the_cell": {"N": 14, "O": 51, "Si": 34, "Zr": 2}, "density_g_per_cm3": 2.639, "youngs_modulus_gpa": 103.305, "mean_coordination": 4.028, "mean_bond_length_angstrom": 1.678, "formation_energy_ev_per_atom": -2.539, "static_dielectric_constant": 5.25, "refractive_index": 1.628, "tauc_gap_ev": 4.791, "bulk_modulus_gpa": 72.505, "shear_modulus_gpa": 40.912, "electronic_dielectric_constant": 2.604, "hse06_gap_between_levels_at_gamma_ev": 3.415, "failures": [], "structure_from_the_learned_potential": {"cubic_cell_side_angstrom": 11.051, "positions_angstrom": {"N": [[5.511, 4.196, 2.709], [9.067, 10.017, 9.096], [8.265, 1.594, 10.278], [2.004, 5.409, 9.653], [1.794, 8.563, 5.705], [2.792, 0.308, 4.818], [4.224, 0.644, 7.232], [4.54, 2.14, 4.734], [0.603, 2.86, 8.606], [6.616, 0.126, 8.598], [2.375, 2.851, 6.331], [6.84, 5.784, 7.191], [4.126, 8.864, 1.375], [4.303, 10.295, 9.737]], "O": [[2.604, 1.217, 9.226], [3.168, 4.347, 4.106], [1.883, 5.16, 1.43], [1.959, 10.279, 0.785], [3.513, 2.152, 2.507], [9.158, 5.897, 5.746], [7.143, 7.643, 5.261], [0.304, 1.181, 6.422], [6.092, 10.818, 0.388], [8.551, 7.83, 10.9], [4.501, 6.064, 8.596], [1.471, 7.73, 1.353], [1.872, 2.971, 11.022], [9.991, 3.298, 1.725], [2.353, 7.388, 7.971], [4.928, 8.493, 4.035], [6.735, 1.107, 6.092], [5.835, 9.699, 6.302], [9.707, 10.062, 6.461], [2.069, 5.693, 6.008], [5.523, 1.944, 10.249], [10.885, 3.956, 6.529], [0.023, 8.43, 7.926], [1.599, 6.673, 3.652], [3.409, 7.755, 10.247], [8.603, 7.872, 7.414], [10.789, 9.352, 11.006], [4.428, 4.647, 6.435], [10.736, 0.356, 1.74], [6.984, 3.607, 8.9], [7.128, 6.016, 9.798], [10.581, 5.96, 2.219], [6.725, 9.401, 2.385], [8.828, 1.346, 7.605], [8.355, 3.348, 5.913], [0.248, 10.465, 4.515], [2.125, 10.054, 7.96], [8.577, 10.28, 0.703], [6.624, 6.287, 1.208], [4.787, 10.908, 2.975], [9.155, 5.12, 8.421], [0.319, 0.862, 10.433], [4.741, 7.251, 6.24], [6.007, 8.259, 10.55], [7.696, 0.988, 2.206], [7.163, 3.695, 0.544], [8.16, 4.919, 2.658], [9.166, 1.069, 5.007], [2.251, 9.325, 3.214], [10.933, 4.629, 10.692], [10.223, 4.196, 4.107]], "Si": [[8.202, 1.747, 6.149], [3.307, 11.007, 8.542], [7.955, 6.796, 6.38], [9.587, 4.343, 5.561], [5.685, 8.332, 5.455], [1.559, 8.653, 7.452], [8.268, 0.541, 8.918], [0.438, 10.719, 0.507], [1.504, 4.552, 11.031], [9.587, 9.106, 7.738], [0.788, 2.628, 6.948], [6.961, 2.751, 10.295], [5.144, 5.923, 7.121], [7.553, 5.084, 8.594], [5.123, 9.359, 2.679], [4.508, 8.84, 10.725], [5.867, 0.114, 7.047], [3.472, 1.521, 5.921], [7.228, 10.67, 1.515], [6.746, 4.731, 1.82], [1.942, 7.008, 5.126], [7.072, 7.1, 10.948], [2.444, 8.997, 1.647], [3.027, 4.321, 5.702], [1.354, 1.987, 9.845], [1.798, 10.01, 4.587], [3.874, 1.003, 3.607], [10.381, 0.183, 5.584], [5.631, 0.334, 10.003], [1.083, 6.372, 2.126], [9.212, 9.278, 10.657], [9.722, 4.609, 2.609], [3.078, 6.584, 9.189], [4.322, 3.367, 3.4]], "Zr": [[9.276, 1.589, 1.132], [0.026, 4.834, 8.772]]}}, "structure_relaxed_by_dft": {"cubic_cell_side_angstrom": 11.059, "positions_angstrom": {"N": [[5.489, 4.217, 2.689], [9.074, 10.046, 9.1], [8.276, 1.609, 10.292], [2.023, 5.401, 9.698], [1.769, 8.56, 5.708], [2.798, 0.292, 4.833], [4.235, 0.64, 7.243], [4.527, 2.135, 4.723], [0.598, 2.864, 8.627], [6.622, 0.152, 8.607], [2.381, 2.844, 6.349], [6.852, 5.789, 7.188], [4.135, 8.845, 1.373], [4.322, 10.315, 9.752]], "O": [[2.567, 1.185, 9.206], [3.162, 4.343, 4.11], [1.889, 5.127, 1.459], [1.973, 10.253, 0.766], [3.505, 2.159, 2.503], [9.193, 5.928, 5.768], [7.162, 7.661, 5.252], [0.313, 1.17, 6.453], [6.118, 10.828, 0.387], [8.556, 7.842, 10.895], [4.494, 6.073, 8.591], [1.48, 7.705, 1.355], [1.897, 2.936, 11.035], [10.015, 3.286, 1.739], [2.283, 7.333, 7.968], [4.927, 8.535, 4.049], [6.741, 1.145, 6.108], [5.869, 9.727, 6.298], [9.671, 10.095, 6.449], [2.054, 5.666, 6.012], [5.534, 1.961, 10.275], [10.903, 3.958, 6.543], [0.004, 8.477, 7.92], [1.579, 6.653, 3.662], [3.395, 7.799, 10.208], [8.593, 7.899, 7.425], [10.798, 9.348, 11.0], [4.438, 4.66, 6.418], [10.771, 0.32, 1.764], [7.004, 3.612, 8.905], [7.126, 6.023, 9.796], [10.58, 5.946, 2.204], [6.732, 9.43, 2.394], [8.839, 1.373, 7.617], [8.362, 3.386, 5.937], [0.242, 10.483, 4.521], [2.163, 10.018, 7.968], [8.595, 10.293, 0.7], [6.641, 6.303, 1.207], [4.751, 10.92, 2.941], [9.171, 5.141, 8.426], [0.298, 0.865, 10.471], [4.765, 7.282, 6.259], [6.011, 8.267, 10.547], [7.741, 1.003, 2.2], [7.172, 3.722, 0.541], [8.156, 4.901, 2.664], [9.188, 1.117, 5.017], [2.235, 9.326, 3.212], [10.964, 4.58, 10.706], [10.223, 4.209, 4.118]], "Si": [[8.212, 1.783, 6.162], [3.321, 11.001, 8.547], [7.965, 6.814, 6.384], [9.607, 4.368, 5.582], [5.703, 8.354, 5.458], [1.548, 8.639, 7.458], [8.276, 0.561, 8.929], [0.45, 10.701, 0.513], [1.537, 4.521, 11.058], [9.574, 9.141, 7.732], [0.793, 2.626, 6.972], [6.976, 2.769, 10.31], [5.152, 5.933, 7.119], [7.567, 5.092, 8.593], [5.124, 9.372, 2.674], [4.511, 8.852, 10.724], [5.882, 0.128, 7.054], [3.48, 1.515, 5.928], [7.249, 10.692, 1.52], [6.744, 4.744, 1.818], [1.911, 6.993, 5.14], [7.078, 7.107, 10.945], [2.452, 8.976, 1.65], [3.028, 4.311, 5.708], [1.345, 1.978, 9.852], [1.79, 10.009, 4.59], [3.852, 1.0, 3.603], [10.386, 0.201, 5.591], [5.642, 0.35, 10.02], [1.081, 6.349, 2.133], [9.217, 9.291, 10.652], [9.72, 4.602, 2.616], [3.07, 6.581, 9.192], [4.317, 3.372, 3.392]], "Zr": [[9.333, 1.574, 1.114], [0.039, 4.856, 8.801]]}}, "run_times": ["melt and quench on the learned potential PET-MAD-S 1.6 (with VASP's single points, to correct its pressure), 6 runs (98 to 101 atoms): 3,751 to 7,976 s each on 4 vCPUs (AMD EPYC, Intel Xeon).", "r²SCAN+rVV10 relaxation in VASP, 6 runs (98 to 101 atoms): 259 to 1,425 s each on 16 vCPUs (AMD EPYC, Intel Xeon).", "r²SCAN response to a field in VASP, 4 runs (98 to 101 atoms): 1,181 to 1,474 s each on 16 vCPUs (AMD EPYC, Intel Xeon).", "r²SCAN+rVV10 force constants in VASP, 4 runs (98 to 101 atoms): 571 to 993 s each on 16 vCPUs (AMD EPYC, Intel Xeon).", "r²SCAN+rVV10 elastic constants in VASP, 6 runs (98 to 101 atoms): 657 to 1,297 s each on 16 vCPUs (AMD EPYC, Intel Xeon).", "HSE06 levels in VASP, 4 runs (98 to 101 atoms): 119 to 182 s each on 16 vCPUs (AMD EPYC).", "r²SCAN optical spectrum in VASP, 4 runs (98 to 101 atoms): 386 to 689 s each on 16 vCPUs (AMD EPYC, Intel Xeon).", "r²SCAN response to a field in VASP (again, by damped steps, as the Born charges had missed their sum rule), 2 runs (98 atoms): 1,313 to 1,850 s each on 16 vCPUs (AMD EPYC, Intel Xeon)."]}